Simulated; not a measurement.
{"formula": "Sr2P2S6", "space_group": "P2_1/c", "property": "doping limits", "method": {"name": "r²SCAN supercells of the charged native defects, at one k-point, corrected for their size, and set against HSE06's band edges", "program": "VASP 6.6.1, with our DFT code for the band edges and the permittivity, and pydefect 0.10.1 for the correction", "known_error": "Where two crystals' limits differed by 0.75 eV or more, the one with the lower value had reached the higher measured carrier density in 26 of 26 p-type pairs, mostly against three oxides, and 36 of 47 n-type ones, and in wide gaps the limits can be too hopeful by 0.7 eV or more."}, "notes": ["The limits are from vacancies of Sr, P and S; the vacancy of a whole P₂S₆ group; interstitial Sr, P and S; the antisites Sr on P, Sr on S, P on Sr, P on S, S on Sr and S on P. Net charges are in brackets, with any spin. The elements' usual charges are no guide here, so each is taken with its electrons paired at growing charges of both signs, up to one that is too great for it, and beyond 4 only as far as its ions' full charges lead. One that involves only Sr keeps its usual charge, though. Unpaired electrons are tried where one of those states has a level for them. A listed state needn't be the defect's stable one anywhere in the gap, and at a high charge may include carriers that the host traps beside it. A defect that rebuilds its bonds in a way that wasn't calculated may cost less, which would make a limit too hopeful. No group was calculated as an interstitial. The supercell has 60 atoms, and its images lie 10.2 Å apart. There, at one mean-value k-point, away from Γ, VASP relaxed 226 defect structures with PBEsol, and then, with r²SCAN, each defect's best at each charge that it held. A relaxation stops, often at its first step in the second functional, once it is predicted to gain under 4 meV more in the first or 8 meV in the second, and that gain is counted. One that runs out of steps may have up to 50 meV left. The size correction (after Kumagai and Oba) uses a static permittivity of 7.9 to 8.9 by axis.", "A limit is the Fermi level at which the first of these native defects costs nothing, and says nothing of whether a dopant dissolves or is shallow.", "The remaining notes are on the crystal's structure and ground state.", "The gap in r²SCAN is typically 20 to 30% too narrow, by our tests."], "caution": "Some of these results are doubtful; see the notes after them.", "values": {"host_band_gap_eV": 4.27, "p_type_limit_above_valence_band_eV": 0.04, "n_type_limit_below_conduction_band_eV": 1.25, "growth_for_these_limits": "the best for each doping", "are_only_lower_bounds": true}, "structure": {"cell": {"a": 6.717, "b": 7.632, "c": 11.436, "beta": 124.27}, "sites": [["Sr", "4e", 0.2092, 0.1132, 0.2493], ["P", "4e", 0.1285, 0.6071, 0.0655], ["S", "4e", 0.0894, 0.2025, 0.9415], ["S", "4e", 0.2794, 0.688, 0.9633], ["S", "4e", 0.3602, 0.5037, 0.2589]], "relaxed_in": "r²SCAN", "starting_structure": "a calculated one from the Materials Project"}, "ground_state": {"method": "r²SCAN", "program": "our DFT code", "energy_above_hull_meV_per_atom": 0, "magnetic_order": "none"}, "notes_on_the_results": {"notes": ["Aligned by the mean electrostatic potential, HSE06's valence-band top lies 0.44 eV below r²SCAN's, and its conduction-band bottom 0.26 eV above r²SCAN's, whose gap is 3.57 eV with the supercell's settings. The chemical potentials are bounded by the crystal's competing phases, calculated in our DFT code with r²SCAN at 0 K. Any lower form of its own formula is ignored.", "p-type limit: 0.04 eV, counted from the valence-band top into the gap. With the Fermi level there, the S vacancy (2+), interstitial P (3+) and interstitial S (2+) cost nothing. The mean of this limit and that from DD-RSH-CAM's edge is too near zero to tell whether p-type doping is hindered. This is in the growth that favours p-type doping most, with chemical potentials, counted from the elements at 0 K, of −5.62 eV for Sr, −0.30 eV for P and −0.24 eV for S.", "In that growth, with the Fermi level at the valence-band top, the formation energies, in the order in which the donors would pin it, are −0.08 eV for the S vacancy (2+), −0.12 eV for interstitial P (3+), −0.08 eV for interstitial S (2+), −0.06 eV for interstitial Sr (2+), 0.52 eV for P on S (4+, spin 1/2), 0.30 eV for interstitial P (2+, spin 1/2), 0.58 eV for P on S (3+), 1.00 eV for P on S (5+), 0.77 eV for interstitial S (3+, spin 1/2), 0.86 eV for S on Sr (3+, spin 1/2), 0.29 eV for P on Sr (+), 1.15 eV for interstitial S (4+), 0.61 eV for P on Sr (2+, spin 1/2), 1.26 eV for Sr on S (4+), 1.06 eV for Sr on S (3+, spin 1/2), 1.10 eV for the P vacancy (3+), 2.46 eV for P on S (6+, spin 1/2), 1.68 eV for the P₂S₆ vacancy (4+), 0.84 eV for P on S (2+, spin 1/2), 2.07 eV for interstitial P (4+, spin 1/2), 3.69 eV for P on S (7+), 1.09 eV for the P vacancy (2+, spin 1/2), 1.10 eV for Sr on S (2+), 2.86 eV for interstitial P (5+), 2.39 eV for S on Sr (4+), 0.62 eV for the P vacancy (+), 2.00 eV for S on P (3+), 2.14 eV for Sr on P (3+), 0.84 eV for interstitial S (+, spin 1/2), 1.00 eV for interstitial P (+), 1.07 eV for S on P (+), 1.11 eV for the S vacancy (+, spin 1/2), 2.34 eV for S on Sr (2+), 1.22 eV for P on S (+), 3.72 eV for the P₂S₆ vacancy (3+, spin 1/2), 3.13 eV for Sr on P (2+, spin 1/2), 1.95 eV for S on Sr (+, spin 1/2), 2.84 eV for interstitial Sr (+, spin 1/2), 6.54 eV for the P₂S₆ vacancy (2+), 3.94 eV for Sr on S (+, spin 1/2) and 4.03 eV for Sr on P (+). Where a defect costs more at a greater charge, by these energies it never takes that charge with the Fermi level in the gap. Around the S vacancy (2+), its nearest P (at first 2.03 Å away) moves about 0.95 Å outwards, and one P and one S have formed a bond of 2.22 Å.", "n-type limit: 1.25 eV, counted from the conduction-band bottom into the gap. With the Fermi level there, the Sr vacancy (2−) costs nothing. This is in the growth that favours n-type doping most, with chemical potentials, counted from the elements at 0 K, of −4.08 eV for Sr, 0.00 eV for P and −0.85 eV for S, in equilibrium with elemental P and solid SrS from the Materials Project.", "In that growth, with the Fermi level at the conduction-band bottom, the formation energies, in the order in which the acceptors would pin it, are −2.50 eV for the Sr vacancy (2−), −0.91 eV for P on S (−), −0.99 eV for P on Sr (2−, spin 1/2), −0.95 eV for the S vacancy (2−), −0.95 eV for P on S (2−, spin 1/2), −1.39 eV for P on S (3−), −1.29 eV for the S vacancy (4−), −0.92 eV for the P vacancy (3−), −0.83 eV for the S vacancy (3−, spin 1/2), −0.89 eV for the P vacancy (5−), −0.48 eV for P on Sr (3−), −0.62 eV for the P vacancy (4−, spin 1/2), −0.50 eV for P on Sr (4−, spin 1/2), −0.24 eV for S on Sr (4−), −0.06 eV for S on Sr (2−), −0.06 eV for interstitial P (3−), −0.01 eV for interstitial P (−), 0.08 eV for S on Sr (3−, spin 1/2), 0.17 eV for S on P (5−), 0.22 eV for interstitial S (4−), 0.27 eV for S on P (4−, spin 1/2), 0.29 eV for interstitial P (4−, spin 1/2), 0.15 eV for interstitial S (2−), 0.24 eV for interstitial S (3−, spin 1/2), 0.29 eV for the P vacancy (2−, spin 1/2), 0.57 eV for S on P (3−), 0.66 eV for Sr on P (3−), 0.46 eV for interstitial P (2−, spin 1/2), 0.32 eV for the S vacancy (−, spin 1/2), 1.97 eV for Sr on S (4−), 1.48 eV for S on P (2−, spin 1/2), 2.37 eV for Sr on S (3−, spin 1/2), 1.95 eV for Sr on S (2−), 2.14 eV for Sr on P (2−, spin 1/2), 1.10 eV for the P vacancy (−), 1.13 eV for the Sr vacancy (−, spin 1/2), 1.38 eV for P on Sr (−), 1.52 eV for interstitial S (−, spin 1/2), 2.13 eV for S on Sr (−, spin 1/2), 2.51 eV for S on P (−) and 3.70 eV for Sr on P (−). Where a defect costs more at a greater charge, by these energies it never takes that charge with the Fermi level in the gap. For the P₂S₆ vacancy (2−), the P₂S₆ vacancy (4−), a lower form of interstitial S (4−), a lower form of Sr on S (4−), a lower form of Sr on S (3−, spin 1/2) and S on P (7−) there is only a rough estimate from PBEsol, by which each would pin the Fermi level later. Around the Sr vacancy (2−), its 8 nearest S (at first 3.06 to 3.21 Å away) move by up to 0.2 Å outwards, and its 2 nearest P (at first 3.67 to 3.70 Å away) move about 0.05 Å outwards.", "HSE06 often falls short in a gap this wide. DD-RSH-CAM, a hybrid whose exact exchange follows the crystal's screening in r²SCAN, puts the band edges 5.1 eV apart, by our DFT code and without spin–orbit coupling. With its edges in place of HSE06's, the same defects would give an n-type limit of 1.65 eV. In our tests on four oxides and nitrides, published n-type limits lay within about 0.2 eV of DD-RSH-CAM's, and three p-type ones between the two hybrids'.", "The S vacancy (4+), the S vacancy (3+), P on Sr (3+) and S on P (2+) are left out, since each doesn't hold that charge here, and takes electrons from the valence band or from distant atoms. Sr on P (4−) and Sr on S (−) are left out, since each doesn't hold that charge here, and gives electrons to the conduction band or to distant atoms. Whether a defect holds a charge was tested only in PBEsol or r²SCAN, so a state that is left out might be held with the Fermi level between r²SCAN's band edge and HSE06's. The p-type limit lies beyond r²SCAN's own band edge, so such a state could pin the Fermi level sooner. One of the runs for Sr on P (+) gave no usable energy, so a cheaper form may have been missed. A hole or an electron in a wide orbital that is made of a band's own states is taken to move with that band's edge from r²SCAN to HSE06. The formation energies above include that change, which is 0.44 eV for interstitial P (4+, spin 1/2), 0.44 eV for P on Sr (2+, spin 1/2), 0.88 eV for S on Sr (2+), 0.88 eV for S on Sr (4+), 0.44 eV for S on Sr (+, spin 1/2), 0.44 eV for the Sr vacancy (−, spin 1/2) and 0.26 eV for interstitial P (2−, spin 1/2).", "A self-trapped hole in the perfect crystal, which isn't counted here, costs nothing with the Fermi level perhaps 0.19 eV above the valence-band top, so by this method it pins the Fermi level there first."]}, "run_times": {"this_property": ["Our DFT code, r²SCAN single point (20 atoms, 24 k-points): 18 s on 4 vCPUs (Intel Xeon Platinum 8259CL).", "Our DFT code, HSE06 single point with band energies (20 atoms, 12 k-points, bands at 1 k-point): 78 s on 16 vCPUs (AMD EPYC).", "Our DFT code, r²SCAN single point with band energies (20 atoms, 36 k-points, bands at 4 k-points): 17 s on 4 vCPUs (AMD EPYC).", "Our DFT code, r²SCAN DFPT Γ-point phonons, permittivity and Born charges with their ground state (20 atoms, 24 k-points, further k-points of its own for the field's response): 48 s on 16 vCPUs (AMD EPYC).", "pydefect, finite-size charge corrections, 307 runs: 2 to 4 s each on 4 vCPUs, summing to 14 min.", "Our DFT code, r²SCAN DFPT permittivity and Born charges with their ground state (20 atoms, 24 k-points, further k-points of its own for the field's response): 15 s on 16 vCPUs (AMD EPYC).", "Our DFT code, RPA@r²SCAN dielectric matrix at one q-point with its ground state (20 atoms, 2 k-points, 2,021 empty bands, 150 eV screening cutoff): 84 s on 16 vCPUs (AMD EPYC).", "Our DFT code, DD-RSH-CAM single point (20 atoms, 12 k-points): 76 s on 16 vCPUs (AMD EPYC).", "Our DFT code, DD-RSH-CAM's screened stand-in single point with band energies (20 atoms, 12 k-points, bands at 1 k-point): 1.9 min on 16 vCPUs (AMD EPYC).", "Its runs, timed or not, include those on the perfect crystal, and any on an element, but not those behind its hull of competing phases."]}}